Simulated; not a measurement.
{"formula": "Ba5(PO4)3F", "space_group": "P6_3/m", "property": "relaxed structure and formation energy", "method": {"name": "r²SCAN", "program": "dft", "known_error": "On oxides and halides in our tests, it missed measured formation enthalpies by 0.07 eV per atom and volumes by 1% on average. Its competing phases and elements may have used any of our builds. Put on one zero, their energies agreed within 0.13 meV per atom in nine of ten, but about one magnetic run in fifty ended in another state."}, "notes": ["A learned potential took the relaxation's first steps, and DFT finished it. No distortion of lower symmetry was looked for, except any that an order of spins or orbitals brings, so the crystal may be unstable against one.", "The hull is built from a list of measured and predicted phases of these elements, in the same method. Most of those were relaxed by a learned potential and then loosely by DFT, which in a few left the potential's cell as it was.", "A label such as Ba1 counts that element's sites, in the structure's order.", "The formation energy is relative to bcc Ba, black P (measured enthalpies usually start from red P or else from white P, which lies higher), O₂ molecules and F₂ molecules.", "The relaxed crystal is itself among the listed phases, one from the Materials Project.", "The gap in r²SCAN is typically 20 to 30% too narrow, by our tests."], "values": {"formation_energy_eV_per_atom": -3.229, "energy_above_hull_meV_per_atom": 0, "cohesive_energy_eV_per_atom": 5.86, "band_gap_eV": 5.87, "gap_is_direct": false, "least_direct_gap_eV": 5.9, "density_g_per_cm3": 4.72, "volume_Å3_per_atom": 16.6, "magnetic_order": "none", "dimensions_of_bonding": 3, "is_polar": false, "nearest_neighbours_Å": {"P–O": 1.55, "Ba–F": 2.55, "Ba–O": 2.66}, "neighbours": {"Ba1": "9 O (3 at 2.71, 3 at 2.75 and 3 at 3.05 Å)", "Ba2": "1 F at 2.55 Å and 6 O at 2.66 to 2.90 Å [distorted BaFO₆ pentagonal bipyramid; 3 more O at 3.54 to 3.62 Å]", "P": "4 O at 1.55 Å", "O1 and O2": "1 P at 1.55 Å and 3 Ba at 2.66 to 2.90 Å", "O3": "1 P at 1.55 Å and 3 Ba (1 at 2.74, 1 at 2.84 and 1 at 3.05 Å)", "F": "3 Ba at 2.55 Å"}, "shortest_distances_of_other_pairs_Å": {"Ba–Ba": 3.88}, "lowest_mixture_of_other_formulas": [{"formula": "Ba3(PO4)2", "space_group": "R-3m", "share_of_atoms": 0.929, "formation_energy_eV_per_atom": -3.151, "structure_is_from": "the Materials Project"}, {"formula": "BaF2", "space_group": "Fm-3m", "share_of_atoms": 0.071, "formation_energy_eV_per_atom": -4.183, "structure_is_from": "the Materials Project"}], "energy_above_that_mixture_meV_per_atom": -5}, "structure": {"cell": {"a": 10.186, "c": 7.757}, "sites": [["Ba", "4f", "1/3", "2/3", 0.0001], ["Ba", "6h", 0.2597, 0.0193, 0.25], ["P", "6h", 0.0339, 0.6317, 0.25], ["O", "6h", 0.1194, 0.5417, 0.25], ["O", "6h", 0.4797, 0.3406, 0.25], ["O", "12i", 0.0812, 0.7339, 0.0881], ["F", "2a", 0, 0, 0.25]], "relaxed_in": "r²SCAN", "before_relaxation": {"source": "a calculated one from the Materials Project", "space_group": "P6_3", "cell": {"a": 10.315, "c": 7.838}, "sites": [["Ba", "2b", "1/3", "2/3", 0], ["Ba", "2b", "1/3", "2/3", 0.4977], ["Ba", "6c", 0.0183, 0.2587, 0.7489], ["P", "6c", 0.0323, 0.4018, 0.249], ["O", "6c", 0.0789, 0.3465, 0.0876], ["O", "6c", 0.0792, 0.347, 0.4104], ["O", "6c", 0.1177, 0.5767, 0.2488], ["O", "6c", 0.1402, 0.6593, 0.7489], ["F", "2a", 0, 0, 0.2795]]}}, "notes_on_the_results": {"notes": ["The crystal's relaxation began in space group P6_3 with 42 atoms in the primitive cell, and ended within 0.03 Å of the higher symmetry of space group P6_3/m.", "Through its 9 O, Ba1 shares faces with 2 Ba, edges with 6 Ba and 3 P, and corners with 3 P. Through its 6 O and 1 F, Ba2 shares edges with 4 Ba and 1 P, and corners with 6 Ba and 4 P. Through its 4 O, P shares edges with 3 Ba, and corners with 6 Ba.", "No other structure of this formula was found to lie lower.", "No moments survive from a start with parallel spins.", "The band gap is indirect, from M to Γ. The least direct gap lies at Γ."]}, "run_times": {"relaxation_and_ground_state": ["The learned potential PET-MAD, first guess at the structure, which DFT may not use (42 atoms): 12 s on 4 vCPUs (AMD EPYC).", "r²SCAN single point (42 atoms, 3×3×3 k-mesh, spin-polarised): 20 s on 16 vCPUs (AMD EPYC).", "r²SCAN relaxation, 3 runs (42 atoms): from 14 s (80 k-points, 2 steps) to 26 s (3×3×3 k-mesh, 6 steps) on 16 vCPUs (AMD EPYC), summing to 59 s.", "r²SCAN single point with band energies, 2 runs (42 atoms, 3×3×3 k-mesh): 25 s (bands at 16 k-points) and 32 s (bands at 28 k-points) on 16 vCPUs (AMD EPYC).", "Together these used 37 vCPU-minutes."]}}